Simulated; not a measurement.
{"formula": "Cs2KTbCl6", "space_group": "Fm-3m", "property": "infrared spectrum", "method": {"name": "r²SCAN+rVV10, from the harmonic vibrations at Γ and the Born charges, with the response to a field in r²SCAN", "program": "our DFT code", "known_error": "In our tests of r²SCAN on 200 measured infrared and Raman lines of 41 crystals, half of the frequencies were within 1.6% and nine in ten within 7%, soft ones worst, but no intensity was compared with a measurement; none of those tests used our PAW files with 4f in the core."}, "notes": ["By symmetry, the optical modes are A1g + Eg + 2T2g, seen in Raman spectra alone; 4T1u, seen in infrared spectra alone; and T1g + T2u, seen in neither.", "Only a few kinds of bond are examined in naming a mode's motion, so it may also stretch others.", "The lines are at their harmonic, transverse frequencies, and a negative one is imaginary. Stability away from Γ wasn't calculated. Intensities are areas, averaged over directions and for a mole of the formula as it's written. A relative one has the largest as 100, and is null where symmetry forbids the line. Only the main shares of the kinetic energy are given.", "The remaining notes are on the crystal's structure and ground state.", "A real form can lie above another if it is made at high pressure or temperature. DFT can also misrank two forms, as r²SCAN puts rutile above anatase, and hcp Co above bcc.", "Tb is calculated as trivalent, with its 4f electrons held in the core, so their moment and levels are left out. Its PAW file is pslibrary's, regenerated with an added f projector that was set by agreement with VASP.", "The gap in r²SCAN+rVV10 is usually too narrow, but the 4f levels that are left out, above all Pr's and Tb's, can really lie inside a wide gap, and make the real one narrower still."], "caution": "Some of these results are doubtful; see the notes after them.", "structure": {"cell": {"a": 11.095}, "sites": [["Cs", "8c", 0.25, 0.25, 0.25], ["K", "4a", 0, 0, 0], ["Tb", "4b", 0.5, 0.5, 0.5], ["Cl", "24e", 0.2635, 0, 0]], "relaxed_in": "r²SCAN+rVV10", "starting_structure": "a calculated one from the Materials Project"}, "values": {"infrared_active_lines": 4, "strongest_line_cm-1": null, "as_calculated_for_the_unstable_structure": {"strongest_line_cm-1": 269, "its_intensity_km_per_mol": 807, "total_intensity_km_per_mol": 1230, "highest_polar_longitudinal_frequency_cm-1": 300, "lines": [{"frequency_cm-1": -43, "symmetry": "T1g", "relative_intensity": null, "raman_active": false, "kinetic_energy": "Cl 100%", "motion": "turns TbCl₆ groups"}, {"frequency_cm-1": 30, "symmetry": "T2g", "relative_intensity": null, "raman_active": true, "kinetic_energy": "Cs 99%"}, {"frequency_cm-1": 32, "symmetry": "T1u", "relative_intensity": 21, "raman_active": false, "kinetic_energy": "Cs 60%, Cl 27%"}, {"frequency_cm-1": 52, "symmetry": "T2u", "relative_intensity": null, "raman_active": false, "kinetic_energy": "Cl 100%", "motion": "bends TbCl₆ groups"}, {"frequency_cm-1": 86, "symmetry": "T1u", "relative_intensity": 31, "raman_active": false, "kinetic_energy": "Cl 62%, Tb 24%", "motion": "bends TbCl₆ groups"}, {"frequency_cm-1": 108, "symmetry": "T2g", "relative_intensity": null, "raman_active": true, "kinetic_energy": "Cl 99%", "motion": "bends TbCl₆ groups"}, {"frequency_cm-1": 167, "symmetry": "T1u", "relative_intensity": 0, "raman_active": false, "kinetic_energy": "K 71%, Tb 28%"}, {"frequency_cm-1": 252, "symmetry": "Eg", "relative_intensity": null, "raman_active": true, "kinetic_energy": "Cl 100%", "motion": "stretches Tb–Cl antisymmetrically"}, {"frequency_cm-1": 269, "symmetry": "T1u", "relative_intensity": 100, "raman_active": false, "kinetic_energy": "Cl 78%", "motion": "stretches Tb–Cl antisymmetrically"}, {"frequency_cm-1": 299, "symmetry": "A1g", "relative_intensity": null, "raman_active": true, "kinetic_energy": "Cl 100%", "motion": "stretches Tb–Cl symmetrically"}]}}, "ground_state": {"method": "r²SCAN+rVV10", "program": "our DFT code", "energy_above_hull_meV_per_atom": 13, "magnetic_order_without_4f_moments": "none"}, "notes_on_the_results": {"notes": ["No line or strength counts as a value, since the structure is unstable.", "The Born charges, as means over directions and each element's atoms, are 1.29 for Cs, 1.23 for K, 3.41 for Tb and −1.20 for Cl. A line's dipole needn't follow from the mean Born charges, since their principal values run from −1.88 to −0.87 for Cl. A flat surface's strongest phonon polariton, at which the permittivity is −1, lies at 291 cm⁻¹.", "An imaginary frequency means that in r²SCAN+rVV10 the crystal would distort along that vibration. Moving the atoms along the vibration at 43i cm⁻¹ would lower the space group to I4/m, R-3 or C2/m, or further, depending on how its components are combined.", "The remaining notes are on the crystal's structure and ground state.", "Another structure of this formula, one from Alexandria in space group P2_1/c, lies 10 meV per atom below the crystal."]}, "run_times": {"this_property": ["Our DFT code, r²SCAN+rVV10 finite-difference Γ-point phonons with their ground state (10 atoms, 3×3×3 k-mesh): 4.8 min on 16 vCPUs (Intel Xeon).", "Our DFT code, r²SCAN DFPT permittivity and Born charges with their ground state (10 atoms, 3×3×3 k-mesh, 4×4×4 k-mesh for the field's response in a reduced basis, 8×8×8 k-mesh for the sum of the electric susceptibility): 2.8 min on 4 vCPUs (AMD EPYC).", "Together these used 88 vCPU-minutes."]}}